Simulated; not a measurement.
{"formula": "Nb2Co2AlBi", "space_group": "I-42d", "property": "band gap under pressure", "method": {"name": "r²SCAN, from cells of slightly less and more volume with the shape and atoms relaxed, at 0 K", "program": "dft", "known_error": "In our tests of r²SCAN on nine mostly stiff crystals without moments, the gap's dE/d ln V was on average 1.0 eV from the measured one and its dE/dP 7 meV per GPa, though a soft crystal's error per GPa can be many times that."}, "notes": ["The slopes leave out spin–orbit coupling, which can change them.", "The remaining notes are on the crystal's structure and ground state.", "r²SCAN puts the magnetic metals Cr, Fe and Co too low in energy beside many of their compounds, so one that has been made can seem unstable, most of all where that element is among its competing phases.", "In an intermetallic compound, boride, carbide or silicide of a transition metal, the gap in r²SCAN can be too wide as well as too narrow."], "caution": "Some of these results are doubtful; see the notes after them.", "structure": {"cell": {"a": 5.896, "c": 11.782}, "sites": [["Nb", "8c", 0, 0, 0.2409], ["Co", "8d", 0.2343, 0.25, 0.125], ["Al", "4a", 0, 0, 0], ["Bi", "4b", 0, 0, 0.5]], "relaxed_in": "r²SCAN", "starting_structure": "a calculated one from the Open Quantum Materials Database"}, "values": {"gap_slope_with_pressure_meV_per_GPa": 2.2, "gap_slope_with_log_volume_eV": -0.35, "least_direct_gap_slope_with_log_volume_eV": -0.49, "hydrostatic_bulk_modulus_GPa": 159}, "ground_state": {"method": "r²SCAN", "program": "dft", "energy_above_hull_meV_per_atom": 144, "band_gap_eV": 1.02, "band_gap_with_spin_orbit_eV": 0.98, "magnetic_order": "none"}, "notes_on_the_results": {"notes": ["With 2% less and more volume (steps of 0.02 in ln V), and the shape and atoms relaxed, the pressure changes by +3.33 and −3.04 GPa, which is a bulk modulus of 159 GPa. Each 1% of volume changes a by 0.33% and c by 0.35%.", "The r²SCAN gap changes by +7 meV when squeezed and by −7 meV when stretched, so dE/d ln V is −0.35 eV and dE/dP is 2.2 meV per GPa.", "The least direct gap changes by +9 meV when squeezed and by −10 meV when stretched, so its dE/d ln V is −0.49 eV and its dE/dP is 3.0 meV per GPa.", "A slope of under 1 eV in the volume is within the method's error, so even its sign is unsure."]}, "run_times": {"this_property": ["r²SCAN relaxation in a fixed cell, 5 runs (12 atoms, 200 k-points): from 7 s (1 step) to 25 s (4 steps) on 16 vCPUs, summing to 72 s.", "r²SCAN single point with band energies, 3 runs (12 atoms, 75 k-points, bands at 37 k-points): 22 to 24 s each on 4 vCPUs (Intel Xeon), summing to 69 s.", "Together these used 24 vCPU-minutes."]}}